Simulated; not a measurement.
{"formula": "Zr4Ni2H9", "space_group": "P-1", "property": "electric field gradients and quadrupole couplings", "method": {"name": "r²SCAN", "program": "our DFT code", "known_error": "In our tests on 74 crystals, 83 quadrupole couplings of various elements lay typically 10% from the measured ones, and within 25% four times in five, though small ones can be far off."}, "notes": ["The gradients are for atoms at rest. Vzz is the tensor's principal value of largest size. A coupling is the size of eQVzz/h, for the isotope's tabulated quadrupole moment Q (Stone, IAEA, INDC(NDS)-0833, 2021). A site's number counts its element's sites in the structure's order.", "Our tests had no ²H.", "The remaining notes are on the crystal's structure and ground state.", "A measured crystal that otherwise matches it is reported with a distortion to a lower symmetry, which the calculated one lacks."], "caution": "Some of these results are doubtful; see the notes after them.", "values": {"sites": {"Zr1": {"Vzz_1e21_V_per_m2": -3.01, "asymmetry": 0.57, "isotope": "91Zr", "quadrupole_coupling_size_MHz": 12.8, "highest_NQR_line_MHz": 3.64}, "Zr2": {"Vzz_1e21_V_per_m2": 2.79, "asymmetry": 0.5, "isotope": "91Zr", "quadrupole_coupling_size_MHz": 11.9, "highest_NQR_line_MHz": 3.41}, "Zr3": {"Vzz_1e21_V_per_m2": -2.35, "asymmetry": 0.98, "isotope": "91Zr", "quadrupole_coupling_size_MHz": 9.99, "highest_NQR_line_MHz": 2.65}, "Zr4": {"Vzz_1e21_V_per_m2": -2.35, "asymmetry": 0.33, "isotope": "91Zr", "quadrupole_coupling_size_MHz": 10.0, "highest_NQR_line_MHz": 2.94}, "Ni1": {"Vzz_1e21_V_per_m2": -3.11, "asymmetry": 0.52, "isotope": "61Ni", "quadrupole_coupling_size_MHz": 12.2, "highest_NQR_line_MHz": 6.36}, "Ni2": {"Vzz_1e21_V_per_m2": -0.79, "asymmetry": 0.39, "isotope": "61Ni", "quadrupole_coupling_size_MHz": 3.09, "highest_NQR_line_MHz": 1.58}, "H1": {"Vzz_1e21_V_per_m2": 0.16, "asymmetry": 0.59, "Vzz_axis": "at 42° to its shortest bond (to Zr)", "isotope": "2H", "quadrupole_coupling_size_MHz": 0.011, "highest_NQR_line_MHz": 0.01}, "H2": {"Vzz_1e21_V_per_m2": 0.26, "asymmetry": 0.76, "Vzz_axis": "towards a neighbouring H", "isotope": "2H", "quadrupole_coupling_size_MHz": 0.018, "highest_NQR_line_MHz": 0.017}, "H3": {"Vzz_1e21_V_per_m2": 0.21, "asymmetry": 0.81, "Vzz_axis": "at 18° to its shortest bond (to Ni)", "isotope": "2H", "quadrupole_coupling_size_MHz": 0.014, "highest_NQR_line_MHz": 0.014}, "H4": {"Vzz_1e21_V_per_m2": 0.32, "asymmetry": 0.57, "Vzz_axis": "at 28° to its shortest bond (to Ni)", "isotope": "2H", "quadrupole_coupling_size_MHz": 0.022, "highest_NQR_line_MHz": 0.02}, "H5": {"Vzz_1e21_V_per_m2": -0.16, "asymmetry": 0.76, "Vzz_axis": "at 73° to its shortest bond (to Ni)", "isotope": "2H", "quadrupole_coupling_size_MHz": 0.011, "highest_NQR_line_MHz": 0.01}, "H6": {"Vzz_1e21_V_per_m2": -0.1, "asymmetry": 0.88, "Vzz_axis": "at 81° to its shortest bond (to Ni)", "isotope": "2H", "quadrupole_coupling_size_MHz": 0.0068, "highest_NQR_line_MHz": 0.0066}, "H7": {"Vzz_1e21_V_per_m2": -0.17, "asymmetry": 0.93, "Vzz_axis": "at 53° to the line to its nearest atom, an H", "isotope": "2H", "quadrupole_coupling_size_MHz": 0.012, "highest_NQR_line_MHz": 0.012}, "H8": {"Vzz_1e21_V_per_m2": 0.18, "asymmetry": 1.0, "isotope": "2H", "quadrupole_coupling_size_MHz": 0.012, "highest_NQR_line_MHz": 0.012}, "H9": {"Vzz_1e21_V_per_m2": 0.31, "asymmetry": 0.83, "Vzz_axis": "at 12° to its shortest bond (to Ni)", "isotope": "2H", "quadrupole_coupling_size_MHz": 0.021, "highest_NQR_line_MHz": 0.02}}}, "structure": {"cell": {"a": 5.576, "b": 5.587, "c": 8.828, "alpha": 81.97, "beta": 97.67, "gamma": 105.13}, "sites": [["Zr", "2i", 0.1654, 0.5043, 0.1605], ["Zr", "2i", 0.2494, 0.0757, 0.9211], ["Zr", "2i", 0.2488, 0.3966, 0.5789], ["Zr", "2i", 0.3214, 0.9838, 0.3338], ["Ni", "2i", 0.1527, 0.8487, 0.6528], ["Ni", "2i", 0.374, 0.6244, 0.8743], ["H", "2i", 0.0013, 0.2484, 0.9988], ["H", "2i", 0.005, 0.2422, 0.7497], ["H", "2i", 0.1202, 0.709, 0.4998], ["H", "2i", 0.1448, 0.249, 0.3556], ["H", "2i", 0.338, 0.2297, 0.1377], ["H", "2i", 0.3458, 0.0664, 0.5589], ["H", "2i", 0.3722, 0.6163, 0.3768], ["H", "2i", 0.3778, 0.8723, 0.1221], ["H", "2i", 0.4197, 0.4012, 0.7978]], "relaxed_in": "r²SCAN", "starting_structure": "a measured one, of the deuterated compound, from the Crystallography Open Database"}, "ground_state": {"method": "r²SCAN", "program": "our DFT code", "energy_above_hull_meV_per_atom": 48, "magnetic_order": "none"}, "notes_on_the_results": {"notes": ["The gradient at Ni1 and Ni2 is less sure than the known error says. In our repeats of gradients over 0.3 × 10²¹ V/m² that passed our other checks, our DFT code's and VASP's sizes differed by over a quarter at 17 of 48 sites of Ni and 12 of 44 of Ir, against 4% of all others.", "At Zr1, Zr2, Zr3, Zr4, Ni1 and Ni2, a coarser mesh of k-points may change the gradient by up to a quarter, or by 0.04 × 10²¹ V/m² where it is small.", "Where the asymmetry is near 1, Vzz's sign and axis say little.", "The remaining notes are on the crystal's structure and ground state.", "The crystal's relaxation began in space group P-1 with 60 atoms in the primitive cell, and ended within 0.03 Å of a smaller cell in that group."]}, "run_times": {"this_property": ["Our DFT code, r²SCAN single point with electric field gradients, 2 runs (30 atoms): 21 s (216 k-points) and 33 s (405 k-points) on 16 vCPUs (AMD EPYC)."]}}